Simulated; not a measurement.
{"conductor": "TiSi2 (C49)", "space_group": "Cmcm (63)", "shape": "a free-standing (110) film with both faces ending in Si that, as cut, lies 0.40 Å above the next layer, of Si", "atoms_in_the_bare_cut's_repeat": "Ti2Si6", "nominal_thickness_nm_at_r²SCAN's_lattice": 0.46, "series": ["The (110) films of TiSi2 (C49) with both faces ending in Si that, as cut, lies 0.40 Å above the next layer, of Si"], "about": "The ballistic conductance counts the channels that are open along the current, with the atoms at rest. It's the most that this perfect periodic structure could pass, with ideal contacts, and isn't a resistivity: a real line conducts far less once it's longer than a mean free path, and roughness can scatter its surface's states most.", "method": "Plane-wave PAW DFT in VASP, in r²SCAN, PBEsol and RPBE, at 450 eV, with the datasets Si and Ti_pv, about 15 Å of vacuum and no dipole correction. The structure is r²SCAN's, and in PBEsol and RPBE it's scaled evenly to that method's own bulk volume, without being relaxed again. The self-consistent run, which gives the work function, has a Gaussian smearing of 0.06 eV, and k-points that span 60 Å or more. In its fixed potential we took the bands and their slopes at 763 k-points in r²SCAN, on a mesh that is 3 times as fine near the Fermi level. Our own script then continued each level linearly across its cell of that mesh, found the chemical potential at 300 K, and averaged the number of open channels over the electrons' energies. The bulk's values are calculated likewise, along the same direction. The nominal thickness is that of a layer that holds the conductor's atoms at the bulk's mean volume for an atom. The excess energy is at 0 K, over as much of the bulk crystal as its atoms make, with the rest as diamond Si. That is a lower bound, as the conductor may form a richer compound before it can stand beside that element. 1 fΩ m² is 10⁻¹⁵ Ω m², and one quantum is 77.5 µS.", "structure_found_by": "It's a flat cut through the crystal. It keeps r²SCAN's bulk lattice along its plane, in the shortest repeat. PBEsol relaxed all its atoms, both as cut and from a shaken start with no symmetry. The shaken one ended no lower, to within 5 meV, so r²SCAN then relaxed the other. Longer repeats and other packings weren't searched, so it needn't be the lowest form, and a real film might reconstruct or break up. r²SCAN's relaxation has 0.1 eV of smearing, and k-points that span 40 Å or more. With those it also tried a start with parallel moments and one with mixed signs. No moment of 0.1 μB stayed that lowers the cell by 3 meV, so the final runs start with no spin.", "tests": "Our sums gave free electrons' exact conductance within 1% in one, two and three dimensions, but they can miscount at a node or a small gap, usually upwards, unless the mesh there is very fine. Several metals' bulk conductances are within about 1% of those that a second code, our DFT code, gave by another method, and CoSi's and CuAl2's within 3%. A finer mesh moved most tested bulks' by at most about 1%. In seven films, of Cu, Ru, Mo, NiAl, MoP, CoSi and NbAs, a cutoff of 600 eV, 5 Å more vacuum, denser k-points or a finer mesh for the bands moved r²SCAN's conductance by at most 1.1%, its excess energy by 0.4% and its work function by 0.03 eV (0.7%). ", "lab_check": "The conductance hasn't been checked against measurements. The work functions missed our check, on 24 clean faces of ten elements, in films of 1.5 nm or more, against Derry, Kern and Worth's recommended values (as arXiv:1902.07811 quotes them). On average r²SCAN's were 0.28 eV (5.9%) off, PBEsol's 0.20 eV (4.2%) and RPBE's 0.41 eV (8.7%), mostly too low, where our mark was 5%. Their changes between faces were 38 to 43% off, against a mark of 35%, though about 89% had the right sign.", "results": {"r²SCAN": {"ballistic_conductance_along": {"[001]": {"in_quanta_of_2e2_over_h_per_nm_of_width": 4.28, "per_area_of_the_cross_section_per_fOhm_m2": 0.729, "the_bulk's_per_fOhm_m2": 0.375, "over_the_bulk's": 1.94, "quanta_with_the_chemical_potential_shifted_by_eV": {"-0.2": 2.3, "-0.1": 3.43, "+0.1": 4.96, "+0.2": 4.66}, "conductivity_over_the_bulk's_if_all_states_had_one_lifetime": 1.5}, "[1-10]": {"in_quanta_of_2e2_over_h_per_nm_of_width": 3.76, "per_area_of_the_cross_section_per_fOhm_m2": 0.641, "the_bulk's_per_fOhm_m2": 0.238, "over_the_bulk's": 2.7, "quanta_with_the_chemical_potential_shifted_by_eV": {"-0.2": 2.03, "-0.1": 3.11, "+0.1": 4.16, "+0.2": 3.17}, "conductivity_over_the_bulk's_if_all_states_had_one_lifetime": 2.79}}, "density_of_states_at_the_chemical_potential_per_eV_and_atom_of_the_conductor": 0.662, "the_bulk's_density_of_states": 0.249, "work_function_eV": 4.95, "excess_energy_eV_per_atom": 0.714, "excess_energy_per_nominal_surface_J_m2": 1.84}, "PBEsol": {"lengths_scaled_by": 0.994, "ballistic_conductance_along": {"[001]": {"in_quanta_of_2e2_over_h_per_nm_of_width": 4.59, "per_area_of_the_cross_section_per_fOhm_m2": 0.785, "the_bulk's_per_fOhm_m2": 0.383, "over_the_bulk's": 2.05, "quanta_with_the_chemical_potential_shifted_by_eV": {"-0.2": 1.88, "-0.1": 3.11, "+0.1": 4.94, "+0.2": 4.01}, "conductivity_over_the_bulk's_if_all_states_had_one_lifetime": 1.43}, "[1-10]": {"in_quanta_of_2e2_over_h_per_nm_of_width": 4.06, "per_area_of_the_cross_section_per_fOhm_m2": 0.696, "the_bulk's_per_fOhm_m2": 0.252, "over_the_bulk's": 2.76, "quanta_with_the_chemical_potential_shifted_by_eV": {"-0.2": 1.65, "-0.1": 3.03, "+0.1": 3.91, "+0.2": 2.94}, "conductivity_over_the_bulk's_if_all_states_had_one_lifetime": 2.5}}, "density_of_states_at_the_chemical_potential_per_eV_and_atom_of_the_conductor": 0.886, "the_bulk's_density_of_states": 0.263, "work_function_eV": 4.91, "excess_energy_eV_per_atom": 0.713, "excess_energy_per_nominal_surface_J_m2": 1.86}, "RPBE": {"lengths_scaled_by": 1.0098, "ballistic_conductance_along": {"[001]": {"in_quanta_of_2e2_over_h_per_nm_of_width": 4.36, "per_area_of_the_cross_section_per_fOhm_m2": 0.734, "the_bulk's_per_fOhm_m2": 0.366, "over_the_bulk's": 2.01, "quanta_with_the_chemical_potential_shifted_by_eV": {"-0.2": 2.16, "-0.1": 3.27, "+0.1": 4.97, "+0.2": 4.27}, "conductivity_over_the_bulk's_if_all_states_had_one_lifetime": 1.52}, "[1-10]": {"in_quanta_of_2e2_over_h_per_nm_of_width": 3.69, "per_area_of_the_cross_section_per_fOhm_m2": 0.623, "the_bulk's_per_fOhm_m2": 0.238, "over_the_bulk's": 2.62, "quanta_with_the_chemical_potential_shifted_by_eV": {"-0.2": 1.82, "-0.1": 2.88, "+0.1": 4.03, "+0.2": 2.85}, "conductivity_over_the_bulk's_if_all_states_had_one_lifetime": 2.58}}, "density_of_states_at_the_chemical_potential_per_eV_and_atom_of_the_conductor": 0.759, "the_bulk's_density_of_states": 0.27, "work_function_eV": 4.8, "excess_energy_eV_per_atom": 0.605, "excess_energy_per_nominal_surface_J_m2": 1.53}}, "agreement_on_the_conductance_per_area": {"[001]": {"range_across_methods_as_percent_of_their_mean": 8, "it_is": "above the bulk's in every method"}, "[1-10]": {"range_across_methods_as_percent_of_their_mean": 11, "it_is": "above the bulk's in every method"}}, "inside_the_film": {"about": "In r²SCAN. The shares of the conductance along [001] weigh each state by its projections on the atoms' spheres, which favour d orbitals.", "layers": 8, "spacings_of_the_top_layers_in_the_bulk_and_here_A": [[0.398, 0.462], [0.656, 0.644], [0.5, 0.211]], "percent_of_the_conductance_by_layer_from_the_top": [["Si", 5.7], ["Si", 4.7], ["Si", 7.2], ["Ti", 32.4], ["Ti", 32.4], ["Si", 7.2], ["Si", 4.7], ["Si", 5.7]]}, "structure_in_r²SCAN": {"repeat_A": [[3.5662, 0.0, 0.0], [0.0, 6.9892, 0.0]], "currents'_directions": {"[001]": [1.0, 0.0, 0.0], "[1-10]": [0.0, 1.0, 0.0]}, "atoms_A": [["Si", 2.675, -0.175, 7.498], ["Si", 0.892, 5.37, 7.96], ["Si", 2.675, 3.311, 8.604], ["Ti", 0.892, 1.243, 8.815], ["Ti", 2.675, 5.746, 9.985], ["Si", 0.892, 3.678, 10.196], ["Si", 2.675, 1.62, 10.84], ["Si", 0.892, 0.175, 11.302]]}, "run_times": ["r²SCAN relaxation of a bulk crystal, in VASP, 4 runs (2 to 6 atoms): 14 to 441 s each on 16 vCPUs (AMD EPYC, Intel Xeon).", "r²SCAN bands of a bulk crystal, in VASP (6 atoms): 3,177 s on 32 vCPUs (Intel Xeon).", "PBEsol relaxation of a bulk crystal, in VASP, 4 runs (2 to 6 atoms): 5 to 194 s each on 16 vCPUs (AMD EPYC, Intel Xeon).", "PBEsol bands of a bulk crystal, in VASP (6 atoms): 1,319 s on 32 vCPUs (Intel Xeon).", "RPBE relaxation of a bulk crystal, in VASP, 4 runs (2 to 6 atoms): 10 to 260 s each on 16 vCPUs (AMD EPYC, Intel Xeon).", "RPBE bands of a bulk crystal, in VASP (6 atoms): 2,417 s on 32 vCPUs (AMD EPYC).", "PBEsol relaxation of a film, in VASP, 2 runs (8 atoms): 245 to 695 s each on 16 vCPUs (AMD EPYC).", "r²SCAN relaxation of a film, in VASP (8 atoms): 373 s on 16 vCPUs (AMD EPYC).", "r²SCAN single point of a film, in VASP, 2 runs (8 atoms): 262 to 363 s each on 16 vCPUs (AMD EPYC).", "r²SCAN bands of a film, in VASP (8 atoms): 3,420 s on 16 vCPUs (Intel Xeon).", "r²SCAN single point of a bulk crystal, in VASP, 2 runs (2 to 6 atoms): 27 to 553 s each on 16 vCPUs (AMD EPYC).", "PBEsol bands of a film, in VASP (8 atoms): 1,868 s on 16 vCPUs (AMD EPYC).", "PBEsol single point of a bulk crystal, in VASP, 2 runs (2 to 6 atoms): 9 to 189 s each on 16 vCPUs (AMD EPYC, Intel Xeon).", "RPBE bands of a film, in VASP (8 atoms): 1,543 s on 16 vCPUs (Intel Xeon).", "RPBE single point of a bulk crystal, in VASP, 2 runs (2 to 6 atoms): 9 to 245 s each on 16 vCPUs (AMD EPYC, Intel Xeon)."]}